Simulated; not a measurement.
{"formula": "NaTi2(PO4)3", "space_group": "R-3c", "property": "shifts of the vibrations at Γ with pressure", "method": {"name": "harmonic modes at Γ, from force constants by perturbation theory in r²SCAN, in cells with 2% less and more volume, with the shape and atoms relaxed", "program": "The DFT code, with our own scripts for the modes and their slopes", "known_error": "In our tests on 14 insulators without moments, half of 62 measured slopes, all under 10 cm⁻¹ per GPa, were met within 0.4, and nine in ten within 1.1."}, "notes": ["A Grüneisen parameter is −d ln ν/d ln V, and a slope is that times the frequency over the bulk modulus, both at zero pressure and 0 K.", "In our tests, two codes' Grüneisen parameters differed by up to 0.15 for lines above 170 cm⁻¹, and mostly by up to 0.4 for those from 90 to 150, and none under 90 was compared. For a line near 90 cm⁻¹ that pressure softens fast, they were −5.9 and −4.4.", "Polar modes are taken at their transverse frequencies.", "The remaining notes are on the crystal's structure and ground state.", "The gap in r²SCAN is typically 20 to 30% too narrow, by our tests."], "caution": "The crystal's structure or ground state is in some doubt; see the notes after the results.", "values": {"highest_mode_slope_cm-1_per_GPa": 6.5, "highest_mode_gruneisen_parameter": 0.61, "least_gruneisen_parameter_of_modes_from_50_cm-1": -21.6, "modes": [{"frequency_cm-1": 59, "symmetry": "A2g", "allowed_in": "neither Raman nor infrared", "gruneisen_parameter": -21.6, "slope_cm-1_per_GPa": -11.1, "kinetic_energy_and_motion": "O 100%; turns PO₄ groups"}, {"frequency_cm-1": 70, "symmetry": "Eg", "allowed_in": "Raman", "gruneisen_parameter": -6.1, "slope_cm-1_per_GPa": -3.8, "kinetic_energy_and_motion": "O 91%; turns PO₄ groups"}, {"frequency_cm-1": 102, "symmetry": "Eu", "allowed_in": "infrared", "gruneisen_parameter": -4.3, "slope_cm-1_per_GPa": -3.9, "kinetic_energy_and_motion": "O 84%; turns PO₄ groups"}, {"frequency_cm-1": 115, "symmetry": "Eu", "allowed_in": "infrared", "gruneisen_parameter": 4.2, "slope_cm-1_per_GPa": 4.3, "kinetic_energy_and_motion": "Na 90%"}, {"frequency_cm-1": 121, "symmetry": "Eu", "allowed_in": "infrared", "gruneisen_parameter": 5.3, "slope_cm-1_per_GPa": 5.7, "kinetic_energy_and_motion": "Na 90%"}, {"frequency_cm-1": 146, "symmetry": "A2u", "allowed_in": "infrared", "gruneisen_parameter": -3.9, "slope_cm-1_per_GPa": -5.0, "kinetic_energy_and_motion": "O 95%; turns PO₄ groups"}, {"frequency_cm-1": 151, "symmetry": "Eg", "allowed_in": "Raman", "gruneisen_parameter": -0.3, "slope_cm-1_per_GPa": -0.5, "kinetic_energy_and_motion": "O 59%, P 21%, Ti 20%; shifts PO₄ groups"}, {"frequency_cm-1": 162, "symmetry": "A1g", "allowed_in": "Raman", "gruneisen_parameter": 0.9, "slope_cm-1_per_GPa": 1.3, "kinetic_energy_and_motion": "O 81%, Ti 17%; turns PO₄ groups"}, {"frequency_cm-1": 162, "symmetry": "Eg", "allowed_in": "Raman", "gruneisen_parameter": 1.4, "slope_cm-1_per_GPa": 2.0, "kinetic_energy_and_motion": "O 85%"}, {"frequency_cm-1": 164, "symmetry": "A1u", "allowed_in": "neither Raman nor infrared", "gruneisen_parameter": -1.2, "slope_cm-1_per_GPa": -1.7, "kinetic_energy_and_motion": "O 71%, Na 16%; turns PO₄ groups"}, {"frequency_cm-1": 177, "symmetry": "A2g", "allowed_in": "neither Raman nor infrared", "gruneisen_parameter": 0.22, "slope_cm-1_per_GPa": 0.3, "kinetic_energy_and_motion": "O 45%, P 29%, Ti 26%; shifts PO₄ groups"}, {"frequency_cm-1": 179, "symmetry": "A2u", "allowed_in": "infrared", "gruneisen_parameter": 0.11, "slope_cm-1_per_GPa": 0.2, "kinetic_energy_and_motion": "O 77%, P 21%; shifts PO₄ groups"}, {"frequency_cm-1": 187, "symmetry": "Eu", "allowed_in": "infrared", "gruneisen_parameter": 1.55, "slope_cm-1_per_GPa": 2.5, "kinetic_energy_and_motion": "O 45%, Ti 38%"}, {"frequency_cm-1": 196, "symmetry": "Eg", "allowed_in": "Raman", "gruneisen_parameter": 0.36, "slope_cm-1_per_GPa": 0.6, "kinetic_energy_and_motion": "Ti 41%, O 32%, P 27%"}, {"frequency_cm-1": 198, "symmetry": "A1g", "allowed_in": "Raman", "gruneisen_parameter": 0.69, "slope_cm-1_per_GPa": 1.2, "kinetic_energy_and_motion": "O 46%, Ti 28%, P 26%"}, {"frequency_cm-1": 216, "symmetry": "A2g", "allowed_in": "neither Raman nor infrared", "gruneisen_parameter": 1.15, "slope_cm-1_per_GPa": 2.2, "kinetic_energy_and_motion": "O 77%"}, {"frequency_cm-1": 224, "symmetry": "Eg", "allowed_in": "Raman", "gruneisen_parameter": 0.58, "slope_cm-1_per_GPa": 1.1, "kinetic_energy_and_motion": "O 92%; turns PO₄ groups"}, {"frequency_cm-1": 230, "symmetry": "A1u", "allowed_in": "neither Raman nor infrared", "gruneisen_parameter": 4.13, "slope_cm-1_per_GPa": 8.3, "kinetic_energy_and_motion": "Na 63%, O 33%"}, {"frequency_cm-1": 230, "symmetry": "Eu", "allowed_in": "infrared", "gruneisen_parameter": -0.23, "slope_cm-1_per_GPa": -0.5, "kinetic_energy_and_motion": "O 85%; turns PO₄ groups"}, {"frequency_cm-1": 236, "symmetry": "A2u", "allowed_in": "infrared", "gruneisen_parameter": 5.41, "slope_cm-1_per_GPa": 11.2, "kinetic_energy_and_motion": "Na 80%"}, {"frequency_cm-1": 274, "symmetry": "Eg", "allowed_in": "Raman", "gruneisen_parameter": 1.12, "slope_cm-1_per_GPa": 2.7, "kinetic_energy_and_motion": "O 85%"}, {"frequency_cm-1": 278, "symmetry": "Eu", "allowed_in": "infrared", "gruneisen_parameter": 1.46, "slope_cm-1_per_GPa": 3.6, "kinetic_energy_and_motion": "O 74%, P 16%; shifts PO₄ groups"}, {"frequency_cm-1": 279, "symmetry": "A1u", "allowed_in": "neither Raman nor infrared", "gruneisen_parameter": 0.82, "slope_cm-1_per_GPa": 2.0, "kinetic_energy_and_motion": "O 70%"}, {"frequency_cm-1": 284, "symmetry": "Eu", "allowed_in": "infrared", "gruneisen_parameter": 0.34, "slope_cm-1_per_GPa": 0.8, "kinetic_energy_and_motion": "O 97%; turns PO₄ groups"}, {"frequency_cm-1": 291, "symmetry": "A2g", "allowed_in": "neither Raman nor infrared", "gruneisen_parameter": 0.24, "slope_cm-1_per_GPa": 0.6, "kinetic_energy_and_motion": "Ti 51%, O 47%"}, {"frequency_cm-1": 296, "symmetry": "A2u", "allowed_in": "infrared", "gruneisen_parameter": 0.56, "slope_cm-1_per_GPa": 1.4, "kinetic_energy_and_motion": "O 58%, Ti 28%"}, {"frequency_cm-1": 299, "symmetry": "Eu", "allowed_in": "infrared", "gruneisen_parameter": 1.55, "slope_cm-1_per_GPa": 4.0, "kinetic_energy_and_motion": "O 61%, Ti 37%"}, {"frequency_cm-1": 305, "symmetry": "A1g", "allowed_in": "Raman", "gruneisen_parameter": 1.04, "slope_cm-1_per_GPa": 2.8, "kinetic_energy_and_motion": "O 64%, Ti 36%"}, {"frequency_cm-1": 319, "symmetry": "A2u", "allowed_in": "infrared", "gruneisen_parameter": 1.93, "slope_cm-1_per_GPa": 5.4, "kinetic_energy_and_motion": "O 70%, Ti 28%; stretches Ti–O"}, {"frequency_cm-1": 331, "symmetry": "Eu", "allowed_in": "infrared", "gruneisen_parameter": 1.04, "slope_cm-1_per_GPa": 3.0, "kinetic_energy_and_motion": "O 49%, Ti 48%"}, {"frequency_cm-1": 336, "symmetry": "Eg", "allowed_in": "Raman", "gruneisen_parameter": 1.96, "slope_cm-1_per_GPa": 5.8, "kinetic_energy_and_motion": "O 71%, Ti 23%"}, {"frequency_cm-1": 350, "symmetry": "Eg", "allowed_in": "Raman", "gruneisen_parameter": 0.74, "slope_cm-1_per_GPa": 2.3, "kinetic_energy_and_motion": "O 54%, Ti 42%"}, {"frequency_cm-1": 365, "symmetry": "A1u", "allowed_in": "neither Raman nor infrared", "gruneisen_parameter": 1.24, "slope_cm-1_per_GPa": 4.0, "kinetic_energy_and_motion": "O 54%, Ti 36%"}, {"frequency_cm-1": 366, "symmetry": "Eu", "allowed_in": "infrared", "gruneisen_parameter": -0.1, "slope_cm-1_per_GPa": -0.3, "kinetic_energy_and_motion": "O 97%; bends PO₄ groups"}, {"frequency_cm-1": 372, "symmetry": "A2g", "allowed_in": "neither Raman nor infrared", "gruneisen_parameter": 1.28, "slope_cm-1_per_GPa": 4.2, "kinetic_energy_and_motion": "O 80%, P 19%; shifts PO₄ groups"}, {"frequency_cm-1": 422, "symmetry": "Eu", "allowed_in": "infrared", "gruneisen_parameter": 0.67, "slope_cm-1_per_GPa": 2.5, "kinetic_energy_and_motion": "O 92%; bends PO₄ groups"}, {"frequency_cm-1": 427, "symmetry": "A1g", "allowed_in": "Raman", "gruneisen_parameter": 0.58, "slope_cm-1_per_GPa": 2.2, "kinetic_energy_and_motion": "O 93%; bends PO₄ groups"}, {"frequency_cm-1": 427, "symmetry": "Eg", "allowed_in": "Raman", "gruneisen_parameter": 0.26, "slope_cm-1_per_GPa": 1.0, "kinetic_energy_and_motion": "O 78%, Ti 19%; bends PO₄ groups"}, {"frequency_cm-1": 435, "symmetry": "A1g", "allowed_in": "Raman", "gruneisen_parameter": 0.39, "slope_cm-1_per_GPa": 1.5, "kinetic_energy_and_motion": "O 99%; bends PO₄ groups"}, {"frequency_cm-1": 438, "symmetry": "A1u", "allowed_in": "neither Raman nor infrared", "gruneisen_parameter": 0.15, "slope_cm-1_per_GPa": 0.6, "kinetic_energy_and_motion": "O 94%; bends PO₄ groups"}, {"frequency_cm-1": 451, "symmetry": "Eg", "allowed_in": "Raman", "gruneisen_parameter": 0.8, "slope_cm-1_per_GPa": 3.2, "kinetic_energy_and_motion": "O 88%; bends PO₄ groups"}, {"frequency_cm-1": 485, "symmetry": "A1u", "allowed_in": "neither Raman nor infrared", "gruneisen_parameter": 0.96, "slope_cm-1_per_GPa": 4.1, "kinetic_energy_and_motion": "O 56%, Ti 44%"}, {"frequency_cm-1": 537, "symmetry": "Eu", "allowed_in": "infrared", "gruneisen_parameter": 0.28, "slope_cm-1_per_GPa": 1.3, "kinetic_energy_and_motion": "O 58%, P 41%; bends PO₄ groups"}, {"frequency_cm-1": 539, "symmetry": "Eg", "allowed_in": "Raman", "gruneisen_parameter": 0.23, "slope_cm-1_per_GPa": 1.1, "kinetic_energy_and_motion": "O 59%, P 41%; bends PO₄ groups"}, {"frequency_cm-1": 550, "symmetry": "A2g", "allowed_in": "neither Raman nor infrared", "gruneisen_parameter": 0.33, "slope_cm-1_per_GPa": 1.6, "kinetic_energy_and_motion": "O 58%, P 41%; bends PO₄ groups"}, {"frequency_cm-1": 557, "symmetry": "A2u", "allowed_in": "infrared", "gruneisen_parameter": 0.65, "slope_cm-1_per_GPa": 3.1, "kinetic_energy_and_motion": "O 51%, P 36%; bends PO₄ groups"}, {"frequency_cm-1": 566, "symmetry": "A1u", "allowed_in": "neither Raman nor infrared", "gruneisen_parameter": 0.18, "slope_cm-1_per_GPa": 0.9, "kinetic_energy_and_motion": "O 58%, P 41%; bends PO₄ groups"}, {"frequency_cm-1": 570, "symmetry": "Eu", "allowed_in": "infrared", "gruneisen_parameter": 0.51, "slope_cm-1_per_GPa": 2.5, "kinetic_energy_and_motion": "O 54%, P 35%; bends PO₄ groups"}, {"frequency_cm-1": 587, "symmetry": "Eg", "allowed_in": "Raman", "gruneisen_parameter": 0.44, "slope_cm-1_per_GPa": 2.3, "kinetic_energy_and_motion": "O 62%, P 25%; bends PO₄ groups"}, {"frequency_cm-1": 595, "symmetry": "A1g", "allowed_in": "Raman", "gruneisen_parameter": 0.52, "slope_cm-1_per_GPa": 2.7, "kinetic_energy_and_motion": "O 56%, P 27%, Ti 16%; bends PO₄ groups"}, {"frequency_cm-1": 629, "symmetry": "A2u", "allowed_in": "infrared", "gruneisen_parameter": 0.46, "slope_cm-1_per_GPa": 2.5, "kinetic_energy_and_motion": "O 56%, P 42%; bends PO₄ groups"}, {"frequency_cm-1": 638, "symmetry": "Eg", "allowed_in": "Raman", "gruneisen_parameter": 0.65, "slope_cm-1_per_GPa": 3.7, "kinetic_energy_and_motion": "O 62%, P 31%; bends PO₄ groups"}, {"frequency_cm-1": 663, "symmetry": "Eu", "allowed_in": "infrared", "gruneisen_parameter": 0.73, "slope_cm-1_per_GPa": 4.2, "kinetic_energy_and_motion": "O 65%, P 26%; bends PO₄ groups"}, {"frequency_cm-1": 681, "symmetry": "A2g", "allowed_in": "neither Raman nor infrared", "gruneisen_parameter": 0.85, "slope_cm-1_per_GPa": 5.0, "kinetic_energy_and_motion": "O 66%, P 23%; bends PO₄ groups"}, {"frequency_cm-1": 984, "symmetry": "Eu", "allowed_in": "infrared", "gruneisen_parameter": 0.78, "slope_cm-1_per_GPa": 6.7, "kinetic_energy_and_motion": "O 62%, P 37%; stretches P–O antisymmetrically"}, {"frequency_cm-1": 985, "symmetry": "Eg", "allowed_in": "Raman", "gruneisen_parameter": 0.81, "slope_cm-1_per_GPa": 7.0, "kinetic_energy_and_motion": "O 61%, P 38%; stretches P–O antisymmetrically"}, {"frequency_cm-1": 993, "symmetry": "Eg", "allowed_in": "Raman", "gruneisen_parameter": 0.86, "slope_cm-1_per_GPa": 7.5, "kinetic_energy_and_motion": "O 62%, P 37%; stretches P–O antisymmetrically"}, {"frequency_cm-1": 993, "symmetry": "Eu", "allowed_in": "infrared", "gruneisen_parameter": 0.84, "slope_cm-1_per_GPa": 7.3, "kinetic_energy_and_motion": "O 62%, P 37%; stretches P–O antisymmetrically"}, {"frequency_cm-1": 1005, "symmetry": "A2u", "allowed_in": "infrared", "gruneisen_parameter": 0.82, "slope_cm-1_per_GPa": 7.2, "kinetic_energy_and_motion": "O 62%, P 37%; stretches P–O antisymmetrically"}, {"frequency_cm-1": 1007, "symmetry": "Eg", "allowed_in": "Raman", "gruneisen_parameter": 0.95, "slope_cm-1_per_GPa": 8.3, "kinetic_energy_and_motion": "O 61%, P 38%; stretches P–O antisymmetrically"}, {"frequency_cm-1": 1012, "symmetry": "Eu", "allowed_in": "infrared", "gruneisen_parameter": 0.93, "slope_cm-1_per_GPa": 8.3, "kinetic_energy_and_motion": "O 60%, P 39%; stretches P–O antisymmetrically"}, {"frequency_cm-1": 1014, "symmetry": "A1g", "allowed_in": "Raman", "gruneisen_parameter": 0.83, "slope_cm-1_per_GPa": 7.4, "kinetic_energy_and_motion": "O 60%, P 39%; stretches P–O antisymmetrically"}, {"frequency_cm-1": 1029, "symmetry": "A2g", "allowed_in": "neither Raman nor infrared", "gruneisen_parameter": 0.97, "slope_cm-1_per_GPa": 8.7, "kinetic_energy_and_motion": "O 60%, P 39%; stretches P–O antisymmetrically"}, {"frequency_cm-1": 1057, "symmetry": "Eu", "allowed_in": "infrared", "gruneisen_parameter": 0.69, "slope_cm-1_per_GPa": 6.4, "kinetic_energy_and_motion": "O 97%; stretches P–O symmetrically"}, {"frequency_cm-1": 1063, "symmetry": "Eg", "allowed_in": "Raman", "gruneisen_parameter": 0.71, "slope_cm-1_per_GPa": 6.7, "kinetic_energy_and_motion": "O 96%; stretches P–O symmetrically"}, {"frequency_cm-1": 1067, "symmetry": "A1u", "allowed_in": "neither Raman nor infrared", "gruneisen_parameter": 0.72, "slope_cm-1_per_GPa": 6.8, "kinetic_energy_and_motion": "O 97%; stretches P–O symmetrically"}, {"frequency_cm-1": 1089, "symmetry": "A1g", "allowed_in": "Raman", "gruneisen_parameter": 0.71, "slope_cm-1_per_GPa": 6.8, "kinetic_energy_and_motion": "O 100%; stretches P–O symmetrically"}, {"frequency_cm-1": 1210, "symmetry": "A2u", "allowed_in": "infrared", "gruneisen_parameter": 0.71, "slope_cm-1_per_GPa": 7.5, "kinetic_energy_and_motion": "O 69%, P 31%; stretches P–O antisymmetrically"}, {"frequency_cm-1": 1216, "symmetry": "A2g", "allowed_in": "neither Raman nor infrared", "gruneisen_parameter": 0.61, "slope_cm-1_per_GPa": 6.5, "kinetic_energy_and_motion": "O 67%, P 33%; stretches P–O antisymmetrically"}, {"frequency_cm-1": 1217, "symmetry": "A1u", "allowed_in": "neither Raman nor infrared", "gruneisen_parameter": 0.61, "slope_cm-1_per_GPa": 6.5, "kinetic_energy_and_motion": "O 67%, P 33%; stretches P–O antisymmetrically"}], "bulk_modulus_GPa": 114, "percent_change_of_axes_for_1_percent_of_volume": {"a": 0.21, "c": 0.57}}, "structure": {"cell": {"a": 8.541, "c": 21.722}, "sites": [["Na", "6b", 0, 0, 0], ["Ti", "12c", 0, 0, 0.1441], ["P", "18e", 0.2877, 0, 0.25], ["O", "36f", 0.0187, 0.1952, 0.1923], ["O", "36f", 0.0269, 0.1914, 0.913]], "relaxed_in": "r²SCAN", "starting_structure": "a calculated one from the Materials Project"}, "ground_state": {"method": "r²SCAN", "program": "dft", "energy_above_hull_meV_per_atom": 0, "magnetic_order": "none"}, "notes_on_the_results": {"notes": ["A separate calculation of its harmonic spectrum, by frozen waves, found no imaginary mode at its own wavevectors.", "The remaining notes are on the crystal's structure and ground state.", "Learned potentials relaxed some other structures of this formula and put them higher, and DFT didn't calculate them, so one may still be lower."]}, "run_times": {"this_property": ["r²SCAN relaxation in a fixed cell, 5 runs (36 atoms, 108 k-points): from 14 s (2 steps) to 28 s (6 steps) on 16 vCPUs (AMD EPYC), summing to 1.8 min.", "r²SCAN DFPT Γ-point phonons with their ground state, 3 runs (36 atoms, 3×3×3 k-mesh): 69 s to 1.8 min each on 16 vCPUs (Intel Xeon), summing to 4.8 min.", "Together these used 1.8 vCPU-hours."]}}